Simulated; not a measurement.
{"formula": "CuAsP", "space_group": "P2_1/c", "property": "dielectric response", "method": {"name": "r²SCAN perturbation theory, at 0 K", "program": "dft", "known_error": "In our tests against measurements, in r²SCAN, electronic permittivities over 5, in transition metals' compounds, were typically 16% too high (12 crystals), and static ones under 20 in those compounds were 13% off (10, mostly measured at room temperature)."}, "notes": ["In our tests on crystals that have gaps under 1.5 eV and no Pb or Bi, the electronic permittivity was up to 40% off.", "Our six compounds of Cu had electronic permittivities 15 to 38% too high.", "The indices and the reflectance, at normal incidence, hold well below the gap and above the vibrations, and the polarisability is by Clausius and Mossotti's relation. A single permittivity is a mean over directions, and the single index and the reflectance follow from the mean electronic permittivity. The principal indices are listed lowest first, and the birefringence is their spread.", "Tensors have x along a and y in the plane of a and b, and a Born tensor is that of the atom at its site's listed position, with a row for each direction of the field.", "The listed frequencies are harmonic, at Γ and transverse, with each degenerate set given once. Stability away from Γ wasn't calculated."], "caution": "Some of these results are doubtful; see the notes after them.", "values": {"static_permittivity": 16.5, "electronic_permittivity": 16.1, "ionic_permittivity": 0.4, "refractive_index": 4.01, "principal_refractive_indices": [3.889, 4.026, 4.113], "birefringence": 0.225, "reflectance_below_the_gap": 0.361, "electronic_polarisability_Å3_per_formula_unit": 10.6, "static_permittivity_tensor": [[16.4, 0, 0.9], [0, 16.8, 0], [0.9, 0, 16.3]], "electronic_permittivity_tensor": [[16.2, 0, 0.9], [0, 16.2, 0], [0.9, 0, 15.8]], "born_charges_e": [{"site": "Cu", "mean": 0.26, "tensor": [[0.27, -0.29, -0.12], [-0.47, 0.16, -0.3], [-0.11, -0.32, 0.35]]}, {"site": "As", "mean": -0.45, "tensor": [[-0.18, -0.25, 0.34], [-0.21, -0.7, 0.11], [0.47, 0.05, -0.48]]}, {"site": "P", "mean": 0.2, "tensor": [[-0.09, -0.02, -0.22], [0.21, 0.55, -0.28], [-0.36, -0.43, 0.13]]}], "infrared_active_frequencies_cm-1": [89, 90, 113, 123, 142, 159, 186, 193, 198, 240, 267, 348, 350, 350, 365], "permittivity_that_each_adds": [0.09, 0.0, 0.08, 0.02, 0.01, 0.03, 0.0, 0.04, 0.04, 0.0, 0.01, 0.02, 0.03, 0.02, 0.01], "other_optical_frequencies_cm-1": [93, 95, 109, 112, 127, 145, 147, 186, 200, 200, 204, 219, 359, 363, 366, 397, 455, 473], "highest_polar_longitudinal_frequency_cm-1": 365}, "structure": {"cell": {"a": 5.929, "b": 4.973, "c": 7.771, "beta": 111.3}, "sites": [["Cu", "4e", 0.1603, 0.0477, 0.4378], ["As", "4e", 0.2349, 0.7148, 0.7024], ["P", "4e", 0.4106, 0.1173, 0.0777]], "relaxed_in": "r²SCAN", "starting_structure": "a calculated one, made by putting other elements into a structure from the Materials Project or the Crystallography Open Database and relaxing it with the learned potential PET-OMat"}, "ground_state": {"method": "r²SCAN", "program": "dft", "energy_above_hull_meV_per_atom": 23, "magnetic_order": "none"}, "notes_on_the_results": {"notes": ["The k-mesh may be coarse for the vibrations. It wasn't refined further, since a small error in their forces would change the static permittivity by under 4%.", "The least direct gap is only 0.90 eV in r²SCAN, whose gaps are usually too narrow, so the electronic permittivity and the figures that grow with it may be too large. In our tests r²SCAN's ε∞ was 7% above measurement in GaAs, but 29% in Cu₂O, whose band edge has d states.", "Of the 0.40 that the ions add to the mean permittivity, 0.09 comes from the vibration at 89 cm⁻¹ (kinetic energy 76% Cu and 15% As), 0.08 from that at 113 cm⁻¹ (74% Cu and 17% As) and 0.04 from that at 198 cm⁻¹ (57% As, 32% Cu and 11% P). The polar vibrations' mean frequency, weighted by what each adds and taken over inverse squares, is 132 cm⁻¹.", "The lowest optical vibration's kinetic energy is 76% Cu and 15% As, and the highest one's 99% P.", "The structure's symmetry forbids piezoelectricity.", "The remaining notes are on the crystal's structure and ground state.", "At its size, the gap in r²SCAN is typically 20 to 40% too narrow, by our tests, and can be under half the real one."]}, "run_times": {"this_property": ["r²SCAN DFPT Γ-point phonons, permittivity and Born charges with their ground state (12 atoms, 120 k-points, 378-point k-mesh for the density and further k-points of its own for the field's response): 4.7 min on 16 vCPUs (Intel Xeon)."]}}